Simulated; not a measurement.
{"formula": "C10H10O4", "space_group": "P-1", "property": "effective masses", "method": {"name": "r²SCAN+rVV10 without spin–orbit coupling or phonons, as the bare bands' conductivity masses, averaged over each edge's carriers at 300 K", "program": "The DFT code and BoltzTraP2 26.3.1"}, "notes": ["A carrier's mass is the harmonic mean over directions.", "The distance to the next band is the least at one k-point, among the states within 0.1 eV of the edge.", "Values are capped at 50 mₑ. A heavier mass is only rough, and the interpolation's noise can make it far too light.", "Coordinates of k are in the reciprocal axes of the conventional cell."], "caution": "The crystal's structure or ground state is in some doubt; see the notes after the results.", "structure": {"cell": {"a": 6.904, "b": 7.925, "c": 8.34, "alpha": 98.85, "beta": 114.2, "gamma": 93.37}, "sites": [["C", "2i", 0.0192, 0.0982, 0.3786], ["C", "2i", 0.0554, 0.0806, 0.6762], ["C", "2i", 0.0741, 0.1765, 0.5552], ["C", "2i", 0.111, 0.3619, 0.3078], ["C", "2i", 0.1153, 0.1678, 0.8616], ["C", "2i", 0.3575, 0.6761, 0.0899], ["C", "2i", 0.4318, 0.8237, 0.4381], ["C", "2i", 0.4405, 0.7895, 0.7293], ["C", "2i", 0.4566, 0.9228, 0.3224], ["C", "2i", 0.4742, 0.8985, 0.6139], ["H", "2i", -0.0021, 0.4314, 0.3435], ["H", "2i", 0.1123, 0.0844, 0.9554], ["H", "2i", 0.1205, 0.4, 0.1913], ["H", "2i", 0.1332, 0.3126, 0.6044], ["H", "2i", 0.2032, 0.6391, 0.0904], ["H", "2i", 0.2688, 0.3871, 0.4208], ["H", "2i", 0.343, 0.6482, 0.9537], ["H", "2i", 0.3777, 0.6866, 0.3958], ["H", "2i", 0.4676, 0.8565, 0.8643], ["H", "2i", 0.4784, 0.6051, 0.1726], ["O", "2i", 0.0354, 0.1809, 0.2541], ["O", "2i", 0.1654, 0.3234, 0.9128], ["O", "2i", 0.3839, 0.6341, 0.6823], ["O", "2i", 0.4204, 0.8589, 0.1519]], "relaxed_in": "r²SCAN+rVV10", "starting_structure": "a measured one from the Crystallography Open Database"}, "values": {"electron_mass_mₑ": 3.9, "electron_masses_by_direction_mₑ": {"at 4° from a": 2.1, "at 12° from the normal to the ab plane": 3.8, "normal to the ac plane": "over 50"}, "electron_density_of_states_mass_mₑ": 4.7, "effective_density_of_conduction_states_at_300_K_per_cm3": 2.5e+20, "conduction_bottom_at": "zone-boundary point k = (0, 0.5, 0)", "distance_to_the_next_conduction_band_eV": 0.05, "hole_mass_mₑ": 4.2, "hole_masses_by_direction_mₑ": {"at 4° from a": 1.7, "at 17° from b": 12, "at 15° from the normal to the ab plane": 20}, "hole_density_of_states_mass_mₑ": 4.9, "effective_density_of_valence_states_at_300_K_per_cm3": 2.7e+20, "valence_top_at": "zone-boundary point k = (0, 0.5, 0)", "distance_to_the_next_valence_band_eV": 0.24}, "ground_state": {"method": "r²SCAN+rVV10", "program": "dft", "energy_above_hull_meV_per_atom": 276, "magnetic_order": "none"}, "notes_on_the_results": {"notes": ["Electrons, whose edge lies at the zone-boundary point k = (0, 0.5, 0): 2.06 mₑ at 4° from a, 3.82 at 12° from the normal to the ab plane and 57 normal to the ac plane, with a harmonic mean of 3.93. Their density-of-states mass, with all bands and valleys, is 4.69 mₑ. At the edge's own wavevector, the next band lies 0.21 eV higher. Among the states within 0.1 eV of the edge, that vertical distance falls to about 0.05 eV.", "The remaining notes are on the crystal's structure and ground state.", "Its volume ends 6% smaller than in the measured structure from which it began. The calculation leaves out thermal and zero-point expansion.", "In our tests on crystals of molecules, so narrow a gap in r²SCAN+rVV10 was typically 25 to 40% narrower than HSE06's, which may itself be too narrow."], "on_the_method": {"known_error": "We have no test on crystals of molecules or on bands as narrow as its electrons' and holes', whose masses depend strongly on the functional, and whose real carriers often hop as small polarons."}}, "run_times": {"this_property": ["r²SCAN+rVV10 single point with band energies, 4 runs (48 atoms, 36 k-points): from 7 s (bands at 76 k-points) to 52 s (bands at 320 k-points) on 16 vCPUs, summing to 2.2 min.", "BoltzTraP2, band interpolation and Boltzmann transport (48 atoms, 4 bands, 336 irreducible k-points): 4 s on 4 vCPUs (AMD EPYC).", "Together these used 36 vCPU-minutes."]}}